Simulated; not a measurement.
{"material": "amorphous Al₀.₉Y₀.₁O₁.₅ on GaN", "family": "amorphous insulators on GaN and silicon carbide", "design": {"channel": "GaN", "host": "Al", "guest": "Y", "share": 0.1, "nitrogen": 0}, "what": "one cell of amorphous Al₀.₉Y₀.₁O₁.₅", "formula": "Al43Y5O72", "method": "Quenched from the melt with the learned potential PET-MAD, which also gave the vibrations, and relaxed with its cell in r²SCAN (our DFT code). The gap with vibrations is from one snapshot, so its difference from the gap at rest is noisy. A gap is at Γ. It passes over one filled level for every 20 anions, and up to as many empty ones that are spread over fewer than ten atoms. Our DFT code is version 0.2.0, and VASP is version 6.6.1, in our patched build r10. PET-MAD gives forces in two ways, as the gradient of its energy and by a quicker direct prediction, which needn't agree with it. This cell was quenched with the gradient, and the glasses in the method's own check against measurements with the direct forces. The optical permittivity is from r²SCAN in VASP.", "check_against_measurements": {"summary": "Barriers for holes were compared with 18 photoemission values from three groups, mostly of simple oxides on GaN. A change of insulator within one group's values was 0.63 eV off, against 1.03 eV for predicting no change, but among the metal oxides alone it was hardly better than predicting no change. Barriers for electrons failed the same check (1.6 eV off, no better than no change), and oxynitrides, the interface's own dipole and the other properties are unchecked.", "properties": {"barrier for holes": {"bar": "missed, with an error in a change of 0.63 eV, where 0.5 was allowed and predicting no change gives 1.03", "least_change_taken_as_resolved": "0.65 eV"}}, "failed": {"barrier for electrons": "an error in a change of 1.63 eV, against a bar of 0.50 and 1.60 for predicting no change"}}, "known_limit": "Against 12 measured cases on GaN and SiC, ten of this method's conduction edges were within about 0.8 eV, as often high as low. MgO's was about 3 eV too low, and that of an oxide of Al and Ti 1.5 eV too high. So a change in the barrier for electrons between insulators was no better than predicting none.", "caveats": ["By our own rule, a cell is partly crystallised if its cations' strongest Bragg peak is over half a perfect crystal's. Glassy ones have 0.15 to 0.4 of it, and some lie between.", "The hybrid's gaps of these glasses can miss those of real films by about 2 eV either way. Silica's is 9.9 eV against a measured 8.9 (Afanas'ev and Stesmans, 2000), and MgO's barriers on GaN are 2.3 eV for holes and 0.1 for electrons, against a measured 1.2 and 2.8 (Supardan and colleagues, 2019)."], "quench_ps": 14.1, "partly_crystallised": false, "density_g_cm3": 3.221, "optical_permittivity_zz": 2.792, "gap_ev": {"r2scan": 4.228, "hse06": 5.281, "dielectric_dependent_pbe0": 7.08, "dielectric_dependent_pbe0_with_vibrations": 6.919}, "cations": {"Al": {"anions_around": 4.442, "median_bond_angstrom": 1.792}, "Y": {"anions_around": 6.8, "median_bond_angstrom": 2.321}}, "largest_force_left_ev_angstrom": 0.047, "structure_from_learned_potential": {"lattice_angstrom": [[11.255, 0.0, 0.0], [0.0, 11.255, 0.0], [0.0, 0.0, 11.255]], "sites_fractional": [["O", 0.4614, 0.6972, 0.825], ["Al", 0.5015, 0.642, 0.2727], ["O", 0.6161, 0.8573, 0.0059], ["O", 0.4076, 0.1778, 0.1485], ["Al", 0.7443, 0.1704, 0.0527], ["O", 0.3634, 0.2569, 0.9332], ["Al", 0.5249, 0.3853, 0.5889], ["Y", 0.4138, 0.4272, 0.0682], ["O", 0.8851, 0.1923, 0.1556], ["Al", 0.8186, 0.0249, 0.8097], ["O", 0.8867, 0.7925, 0.3911], ["O", 0.5873, 0.7535, 0.6084], ["O", 0.7965, 0.3981, 0.3198], ["Y", 0.1688, 0.237, 0.9849], ["O", 0.4443, 0.9226, 0.4921], ["O", 0.1725, 0.9576, 0.6752], ["O", 0.985, 0.2996, 0.7438], ["O", 0.3322, 0.5952, 0.0097], ["Al", 0.8427, 0.4679, 0.4596], ["Al", 0.8563, 0.3414, 0.1858], ["O", 0.9303, 0.5541, 0.782], ["O", 0.1345, 0.4968, 0.6842], ["O", 0.7958, 0.0407, 0.969], ["O", 0.5538, 0.3461, 0.2246], ["O", 0.6676, 0.1245, 0.1865], ["Al", 0.2697, 0.133, 0.2207], ["Al", 0.927, 0.5682, 0.0785], ["O", 0.6113, 0.442, 0.4657], ["Al", 0.3763, 0.2005, 0.4745], ["Al", 0.4493, 0.7699, 0.5329], ["O", 0.5461, 0.5244, 0.6596], ["Al", 0.0827, 0.7248, 0.108], ["O", 0.7868, 0.8815, 0.1622], ["Al", 0.6399, 0.44, 0.31], ["Al", 0.5336, 0.196, 0.2384], ["O", 0.8354, 0.8089, 0.6002], ["O", 0.3217, 0.858, 0.8906], ["Al", 0.2732, 0.93, 0.0245], ["O", 0.9605, 0.9943, 0.5369], ["Al", 0.2047, 0.667, 0.6458], ["O", 0.1519, 0.3068, 0.5599], ["O", 0.6386, 0.5794, 0.2501], ["O", 0.7492, 0.3711, 0.8172], ["Al", 0.4581, 0.138, 0.9717], ["O", 0.3085, 0.3531, 0.7218], ["Al", 0.5637, 0.586, 0.805], ["O", 0.7519, 0.3352, 0.0671], ["Al", 0.7135, 0.7891, 0.6926], ["O", 0.5018, 0.1435, 0.3874], ["Al", 0.1239, 0.0352, 0.8043], ["Al", 0.7088, 0.4348, 0.9563], ["O", 0.7081, 0.6614, 0.7885], ["O", 0.0681, 0.8523, 0.2221], ["O", 0.3865, 0.545, 0.229], ["O", 0.2631, 0.1921, 0.3664], ["Al", 0.3189, 0.7019, 0.8959], ["Al", 0.9831, 0.1248, 0.2585], ["O", 0.5033, 0.6673, 0.429], ["O", 0.2687, 0.7425, 0.3114], ["O", 0.1879, 0.1806, 0.785], ["O", 0.1418, 0.4149, 0.3364], ["O", 0.5733, 0.9395, 0.2618], ["Al", 0.5187, 0.8842, 0.1256], ["Al", 0.1336, 0.2792, 0.4094], ["O", 0.802, 0.5553, 0.9899], ["O", 0.1693, 0.0284, 0.9572], ["O", 0.9327, 0.693, 0.1662], ["Al", 0.9058, 0.6902, 0.5118], ["Y", 0.9327, 0.1829, 0.6034], ["O", 0.9972, 0.2072, 0.3925], ["Al", 0.2054, 0.8814, 0.2977], ["Al", 0.1407, 0.3358, 0.742], ["Al", 0.0821, 0.9008, 0.5597], ["O", 0.4356, 0.9861, 0.0325], ["O", 0.2222, 0.7842, 0.0705], ["O", 0.7673, 0.1478, 0.725], ["O", 0.9702, 0.0387, 0.7781], ["O", 0.2782, 0.9781, 0.1985], ["O", 0.7057, 0.9862, 0.4301], ["O", 0.5399, 0.2713, 0.6933], ["Al", 0.8439, 0.6547, 0.8714], ["Al", 0.3017, 0.9579, 0.5736], ["O", 0.1233, 0.4017, 0.8923], ["Al", 0.9143, 0.8321, 0.2437], ["Al", 0.7319, 0.9948, 0.2603], ["O", 0.701, 0.9202, 0.7738], ["O", 0.9695, 0.5603, 0.4445], ["O", 0.0352, 0.625, 0.9782], ["Al", 0.6569, 0.2378, 0.789], ["O", 0.4426, 0.0813, 0.8193], ["O", 0.3926, 0.3517, 0.5096], ["O", 0.1926, 0.9369, 0.4485], ["O", 0.6149, 0.1923, 0.9445], ["O", 0.3482, 0.1124, 0.5997], ["O", 0.2764, 0.5725, 0.536], ["O", 0.8624, 0.799, 0.921], ["O", 0.1957, 0.6681, 0.8035], ["Al", 0.7685, 0.8843, 0.0069], ["Al", 0.5494, 0.9929, 0.4071], ["Al", 0.8784, 0.4113, 0.7294], ["Al", 0.3085, 0.6685, 0.1565], ["O", 0.2367, 0.3592, 0.1147], ["O", 0.1188, 0.1556, 0.1806], ["O", 0.8914, 0.0023, 0.303], ["O", 0.8459, 0.3702, 0.5793], ["O", 0.769, 0.5996, 0.5182], ["O", 0.0731, 0.7388, 0.5625], ["O", 0.1513, 0.5978, 0.1839], ["Al", 0.8416, 0.9188, 0.4747], ["Al", 0.1326, 0.4425, 0.1849], ["O", 0.3165, 0.79, 0.6118], ["O", 0.976, 0.4332, 0.1432], ["Al", 0.359, 0.204, 0.7551], ["Al", 0.6125, 0.5994, 0.5297], ["Al", 0.0911, 0.5482, 0.8394], ["Al", 0.2641, 0.4239, 0.5893], ["Y", 0.1544, 0.6047, 0.39], ["Y", 0.5042, 0.8968, 0.8473], ["O", 0.4525, 0.7529, 0.1692], ["O", 0.5657, 0.4849, 0.928]]}, "structure_after_r2scan": {"lattice_angstrom": [[11.233, -0.04, 0.111], [-0.04, 11.373, -0.04], [0.111, -0.04, 11.125]], "sites_fractional": [["O", 0.4616, 0.6983, 0.8313], ["Al", 0.5044, 0.6417, 0.2726], ["O", 0.6154, 0.8595, 0.0026], ["O", 0.4119, 0.172, 0.1467], ["Al", 0.7468, 0.1719, 0.0491], ["O", 0.3641, 0.2532, 0.9338], ["Al", 0.5165, 0.3893, 0.5934], ["Y", 0.4129, 0.4265, 0.0692], ["O", 0.8914, 0.1944, 0.1497], ["Al", 0.8163, 0.0295, 0.8046], ["O", 0.8838, 0.7954, 0.387], ["O", 0.59, 0.7556, 0.6115], ["O", 0.7947, 0.3975, 0.321], ["Y", 0.1682, 0.2344, 0.9899], ["O", 0.4486, 0.9276, 0.4929], ["O", 0.1725, 0.958, 0.6758], ["O", 0.9778, 0.2913, 0.7517], ["O", 0.3328, 0.5918, 0.0101], ["Al", 0.845, 0.4698, 0.4589], ["Al", 0.8576, 0.3402, 0.1855], ["O", 0.9292, 0.5507, 0.7838], ["O", 0.1236, 0.4759, 0.6892], ["O", 0.7955, 0.0414, 0.9664], ["O", 0.5524, 0.3465, 0.2235], ["O", 0.6726, 0.1279, 0.1873], ["Al", 0.2735, 0.1274, 0.2212], ["Al", 0.9265, 0.5673, 0.0793], ["O", 0.6055, 0.4437, 0.4678], ["Al", 0.3749, 0.205, 0.4756], ["Al", 0.4573, 0.7778, 0.5332], ["O", 0.5419, 0.527, 0.6641], ["Al", 0.0852, 0.7205, 0.108], ["O", 0.7875, 0.8815, 0.1576], ["Al", 0.6381, 0.4392, 0.3109], ["Al", 0.5365, 0.1975, 0.2367], ["O", 0.8372, 0.8098, 0.599], ["O", 0.3162, 0.8571, 0.8826], ["Al", 0.2707, 0.9275, 0.0207], ["O", 0.9612, 0.9964, 0.5326], ["Al", 0.2119, 0.6869, 0.6445], ["O", 0.1479, 0.2964, 0.5612], ["O", 0.6398, 0.5764, 0.2499], ["O", 0.7466, 0.3712, 0.8154], ["Al", 0.4587, 0.1358, 0.9724], ["O", 0.3046, 0.3499, 0.7255], ["Al", 0.5629, 0.5879, 0.8107], ["O", 0.7548, 0.3345, 0.066], ["Al", 0.7163, 0.7892, 0.6959], ["O", 0.5031, 0.1481, 0.3881], ["Al", 0.1204, 0.0342, 0.8065], ["Al", 0.7087, 0.4342, 0.9577], ["O", 0.708, 0.6611, 0.7895], ["O", 0.0705, 0.8494, 0.2196], ["O", 0.387, 0.5468, 0.2324], ["O", 0.2649, 0.1925, 0.3655], ["Al", 0.3154, 0.7017, 0.8992], ["Al", 0.9843, 0.1251, 0.2542], ["O", 0.5044, 0.6698, 0.4308], ["O", 0.268, 0.743, 0.3119], ["O", 0.1859, 0.1773, 0.7895], ["O", 0.1412, 0.4153, 0.3398], ["O", 0.5728, 0.9448, 0.2589], ["Al", 0.5171, 0.8845, 0.1245], ["Al", 0.1345, 0.2781, 0.4072], ["O", 0.8013, 0.5547, 0.9918], ["O", 0.1655, 0.0247, 0.9595], ["O", 0.9331, 0.6931, 0.1652], ["Al", 0.9, 0.6929, 0.5057], ["Y", 0.9371, 0.1857, 0.5985], ["O", 0.9965, 0.2085, 0.3886], ["Al", 0.2051, 0.8799, 0.2977], ["Al", 0.1347, 0.3263, 0.749], ["Al", 0.0813, 0.905, 0.5597], ["O", 0.4332, 0.9818, 0.0288], ["O", 0.2265, 0.7788, 0.0657], ["O", 0.7642, 0.1486, 0.7192], ["O", 0.9686, 0.0384, 0.7747], ["O", 0.2795, 0.9745, 0.1976], ["O", 0.7073, 0.9887, 0.4278], ["O", 0.5354, 0.2742, 0.6952], ["Al", 0.8431, 0.6526, 0.8716], ["Al", 0.3034, 0.963, 0.5733], ["O", 0.118, 0.3963, 0.9009], ["Al", 0.9147, 0.8337, 0.2378], ["Al", 0.7338, 0.9958, 0.2557], ["O", 0.7023, 0.9214, 0.7738], ["O", 0.9689, 0.5664, 0.4408], ["O", 0.0382, 0.6215, 0.9783], ["Al", 0.6551, 0.239, 0.7868], ["O", 0.4443, 0.0807, 0.8176], ["O", 0.3863, 0.3553, 0.5111], ["O", 0.1956, 0.9398, 0.448], ["O", 0.6155, 0.1927, 0.9446], ["O", 0.3481, 0.1151, 0.5998], ["O", 0.2703, 0.5735, 0.5473], ["O", 0.8632, 0.7962, 0.9176], ["O", 0.1987, 0.6588, 0.7994], ["Al", 0.7681, 0.8848, 0.0007], ["Al", 0.552, 0.0003, 0.4062], ["Al", 0.8812, 0.4089, 0.7303], ["Al", 0.3108, 0.6668, 0.158], ["O", 0.2371, 0.3579, 0.1189], ["O", 0.1239, 0.1509, 0.181], ["O", 0.8937, 0.0026, 0.2964], ["O", 0.8535, 0.3723, 0.5775], ["O", 0.7667, 0.5992, 0.5165], ["O", 0.0787, 0.7449, 0.5621], ["O", 0.1531, 0.5971, 0.1856], ["Al", 0.8419, 0.9211, 0.4722], ["Al", 0.132, 0.4438, 0.1863], ["O", 0.3235, 0.7983, 0.6137], ["O", 0.9758, 0.4356, 0.1462], ["Al", 0.3613, 0.2054, 0.7585], ["Al", 0.6099, 0.5993, 0.5322], ["Al", 0.091, 0.5405, 0.8383], ["Al", 0.254, 0.4238, 0.5972], ["Y", 0.1576, 0.6041, 0.3939], ["Y", 0.5017, 0.8968, 0.8439], ["O", 0.456, 0.7514, 0.1698], ["O", 0.5662, 0.4856, 0.9319]]}, "run_times": ["r²SCAN and HSE06 on the channel's crystal in our DFT code (4 atoms): 11 s on 16 vCPUs (Intel Xeon).", "melt and quench of the insulator on the channel with PET-MAD, 10 runs (302 atoms): 955 to 2,778 s each on 16 vCPUs (AMD EPYC, Intel Xeon).", "r²SCAN relaxation of the stack in our DFT code, 10 runs (392 atoms): 277 to 527 s each on 16 vCPUs (AMD EPYC, Intel Xeon).", "melt, quench and vibrations of the glass with PET-MAD, on its energy's gradient, 6 runs (120 atoms): 4,502 to 6,477 s each on 4 vCPUs (AMD EPYC).", "r²SCAN relaxation of the glass in our DFT code, 6 runs (120 atoms): 83 to 500 s each on 16 vCPUs (AMD EPYC, Intel Xeon).", "levels of the glass in our DFT code, once with HSE06 and twice with dielectric-dependent PBE0, 6 runs (120 atoms): 126 to 377 s each on 16 vCPUs (AMD EPYC, Intel Xeon)."]}